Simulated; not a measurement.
{"formula": "ScCoSn2", "space_group": "Cmcm", "property": "electric field gradients and quadrupole couplings", "method": {"name": "r²SCAN", "program": "dft", "known_error": "In our tests on 74 crystals, none a known magnet or with a U, 83 quadrupole couplings lay typically 10% from the measured ones, but small ones can be far off, and in four salts with nearly degenerate d orbitals Fe's Mössbauer splittings were mostly 1.6 to 3 times too large."}, "notes": ["The gradients are for atoms at rest. Vzz is the tensor's principal value of largest size. A coupling is the size of eQVzz/h, for the isotope's tabulated quadrupole moment Q (Stone, IAEA, INDC(NDS)-0833, 2021).", "Spin–orbit coupling is left out, which can move the gradients at and beside Sn. In our tests it moved some heavy elements' by next to nothing, and Bi's in Bi₂Se₃ by over half.", "The gradients are those of the magnetic state, whose order, uneven filling of the orbitals or slight distortion can give a site a gradient or an asymmetry that the structure's symmetry forbids. Where it makes a site's atoms differ, the largest is given. An NQR line leaves out the hyperfine field of that order, which would split it.", "The remaining notes are on the crystal's structure and ground state.", "r²SCAN puts the magnetic metals Cr, Fe and Co too low in energy beside many of their compounds, so one that has been made can seem unstable, most of all where that element is among its competing phases. r²SCAN puts grey tin, the reference for Sn, about 0.1 eV per atom too far below white tin, the metal (against the real difference in Mehl et al., arXiv:2010.07168). So a metal's formation energy can be about 0.1 eV too high for each Sn atom, as our fit to measured intermetallics also finds, with a wide scatter. That changes its energy above the hull only where elemental Sn is a competing phase."], "caution": "Some of these results are doubtful; see the notes after them.", "structure": {"cell": {"a": 4.136, "b": 10.395, "c": 7.069}, "sites": [["Sc", "4c", 0, 0.0664, 0.25], ["Co", "4c", 0, 0.7968, 0.25], ["Sn", "8f", 0, 0.3593, 0.0414]], "relaxed_in": "r²SCAN", "starting_structure": "a calculated one from the Alexandria database"}, "values": {"sites": {"Sc": {"Vzz_1e21_V_per_m2": -1.82, "asymmetry": 0.76, "Vzz_axis": "along b (towards a neighbouring Co)", "isotope": "45Sc", "quadrupole_coupling_size_MHz": 9.7, "highest_NQR_line_MHz": 1.95}, "Co": {"Vzz_1e21_V_per_m2": -3.95, "asymmetry": 0.98, "isotope": "59Co", "quadrupole_coupling_size_MHz": 40.1, "highest_NQR_line_MHz": 7.71}, "Sn": {"Vzz_1e21_V_per_m2": 14.3, "asymmetry": 0.41}}}, "ground_state": {"method": "r²SCAN", "program": "dft", "energy_above_hull_meV_per_atom": 65, "magnetic_order": "ferromagnetic", "kind_of_order_is_decided_in_this_method": false}, "notes_on_the_results": {"notes": ["At Co and Sn, a coarser mesh of k-points may change the gradient by up to a quarter, or by 0.04 × 10²¹ V/m² where it is small.", "Where the asymmetry is near 1, Vzz's sign and axis say little.", "The remaining notes are on the crystal's structure and ground state.", "The magnetic order is undecided, since the lowest states are too close to rank with confidence. DFT often gives a metal weak moments that the real one lacks, so this one's may not be real."]}, "run_times": {"this_property": ["r²SCAN single point with electric field gradients, 2 runs (8 atoms, spin-polarised): 50 s (1,344 k-points) and 89 s (2,700 k-points) on 16 vCPUs (AMD EPYC)."]}}